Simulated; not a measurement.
{"formula": "FeNi7", "space_group": "Fm-3m", "property": "optical response and colour of a metal", "method": {"name": "r²SCAN", "program": "dft", "known_error": "In our tests on 21 metals, its reflectance near 633 nm missed the measured one by 4 percentage points in the median, but by 19 to 28 in copper, TiN and AuAl₂, and in an earlier test by 38 in VN."}, "notes": ["The spectrum is that of independent particles, without local fields or spin–orbit coupling. The free electrons' damping isn't calculated, but taken as 0.1 eV. The transitions between bands are smeared by 0.1 eV, and their lifetimes, which would smooth peaks and dips, are left out.", "A reflectance is a flat surface's at normal incidence, and the colour is that of its mirror reflection in daylight. They and ε are means over polarisations. The film is free-standing and has that mean ε, and the sunlight is AM1.5G. The sphere is far smaller than the wavelength, and a value for a range is a mean over photon energy. The dip is the lowest clear local minimum from 390 to 750 nm, and its place is only rough.", "These are the figures of the magnetic order that is given, and can change much with that order. The plasma energy and colour can be far off if the moments are false.", "The lowest plasmon is taken as the first energy at which ε₁ rises through zero with an ε₂ under 2, or under 5 if that zero is sharp.", "The remaining notes are on the crystal's structure and ground state.", "r²SCAN puts the magnetic metals Cr, Fe and Co too low in energy beside many of their compounds, so one that has been made can seem unstable, most of all where that element is among its competing phases.", "r²SCAN can give a metal moments that are too large, or that the real one lacks, and can choose the wrong order."], "structure": {"cell": {"a": 6.991}, "sites": [["Fe", "4a", 0, 0, 0], ["Ni", "4b", 0.5, 0.5, 0.5], ["Ni", "24d", 0, 0.25, 0.25]], "relaxed_in": "r²SCAN", "starting_structure": "a calculated one from the Alexandria database"}, "values": {"unscreened_plasma_energy_of_free_electrons_eV": 6.64, "lowest_plasmon_eV": null, "interband_onset_eV": null, "reflectance_percent": {"450 nm": 63, "550 nm": 67, "633 nm": 70, "650 nm": 70}, "permittivity_at_633_nm": {"ε1": -15, "ε2": 26}, "dip_in_reflectance": {"wavelength_nm": 430, "reflectance_percent": 62}, "interband_ε2": {"0.5 eV": 58, "0.75 eV": 39, "1 eV": 26, "1.25 eV": 32, "1.5 eV": 32, "2 eV": 24, "3 eV": 15, "5 eV": 4.4}, "plasmonic_quality_−ε1/ε2_at_633_nm": 0.55, "colour_CIELAB": {"L*": 86, "a*": 0, "b*": 4, "C*": 4}, "sunlight_absorbed_by_an_opaque_piece_percent": 29, "daylight_through_a_10_nm_film_percent": 18, "absorption_of_a_small_sphere_in_water_um2_per_um3": {"400 to 700 nm": 13, "700 to 1350 nm": 3.9}, "mean_interband_ε2_from_800_to_2500_nm": 35}, "ground_state": {"method": "r²SCAN", "program": "dft", "energy_above_hull_meV_per_atom": 17, "magnetic_order": "ferromagnetic"}, "notes_on_the_results": {"notes": ["The mean ε₁ first rises through zero at 10.30 eV, but with an ε₂ of 2.2 that is too damped to count as a plasmon. With such a loss a zero counts only if its width is under a fifth of its energy, and this one's width is 5.69 eV. The mean ε has no plasmon up to 24 eV.", "Up to 8 eV, the mean ε₂ of the transitions between bands has a local peak of 5.6 at 6.4 eV. It is already over 1 at 0.3 eV, the lowest energy that is looked at, so no onset is given.", "Between 0.5 and 5 eV, a small sphere of it in water absorbs with its most prominent peak at 4.77 eV, where its cross-section for each volume is 111 μm² per μm³ and ε is −2.7 + 4.5i. The sphere's plasmon needs ε₁ near −3.5 and a small ε₂."]}, "run_times": {"this_property": ["r²SCAN single point with independent-particle optics (8 atoms, 1,024 k-points, 69 empty bands, spin-polarised): 7.4 min on 4 vCPUs (AMD EPYC)."]}}